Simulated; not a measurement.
{"formula": "TlAgMn2Br8", "space_group": "P-3", "property": "Bader charges", "method": {"name": "r²SCAN+U+rVV10 (U = 1.7 eV on Mn), with Bader's analysis of the density", "program": "our DFT code", "known_error": "In our tests on over 100 crystals, our DFT code's and VASP's mean charges of an element differed by 0.01 e in the median, and by about 0.3 e at most, in perchlorates, where our DFT code's match a calculation with all the electrons."}, "notes": ["Sites are numbered by element in the order of the structure's list, and are given only where an element's atoms differ by 0.05 e or more.", "A Bader charge is not an oxidation state: in a salt it's usually smaller, and in an alloy it also counts how the atoms share the space.", "Our own script averages the atoms' charges, and gives any maximum of the density on a bond between two like atoms of a non-metal or metalloid to those atoms.", "Electrons between the atoms, as in an electride, count as an atom's unless the density has a maximum there.", "The values leave out spin–orbit coupling.", "The remaining notes are on the crystal's structure and ground state.", "r²SCAN+U+rVV10 can choose the wrong magnetic order, or give one to a crystal that really has none."], "caution": "The crystal's structure or ground state is in some doubt; see the notes after the results.", "structure": {"cell": {"a": 6.673, "c": 9.184}, "sites": [["Tl", "1a", 0, 0, 0], ["Ag", "1b", 0, 0, 0.5], ["Mn", "2d", "1/3", "2/3", 0.2591], ["Br", "2d", "1/3", "2/3", -0.006], ["Br", "6g", -0.0273, 0.3053, 0.3249]], "relaxed_in": "r²SCAN+U+rVV10 (U = 1.7 eV on Mn)", "starting_structure": "a calculated one from the Alexandria database"}, "values": {"mean_charges_e": {"Tl": 0.77, "Ag": 0.7, "Mn": 1.32, "Br": -0.51}, "charges_of_unlike_sites_e": {"Br1": -0.58, "Br2": -0.49}, "mean_basin_volumes_Å3": {"Tl": 34.1, "Ag": 16.6, "Mn": 14.3, "Br": 34.3}}, "ground_state": {"method": "r²SCAN+U+rVV10", "program": "our DFT code", "energy_above_hull_meV_per_atom": 122, "magnetic_order": "ferrimagnetic"}, "notes_on_the_results": {"notes": ["The remaining notes are on the crystal's structure and ground state.", "The Mn ions lie on a symmetry axis and, by a rough count from the net moment, may have their d level partly filled, and no run started from a Jahn–Teller distortion that alternates from ion to ion. So r²SCAN+U+rVV10 could have missed a gap that needs such a distortion, or an order of the orbitals or charges.", "The crystal comes out as a metal with its U, which suits insulators: a U favours moments, and an order of charges or orbitals that would open a gap can be missed.", "Spin–orbit coupling takes the ground state's density of states at the Fermi level from 0.17 to 0.21 per eV per atom."]}, "run_times": {"this_property": ["Our DFT code, r²SCAN+U+rVV10 single point with Bader charges (12 atoms, 288 k-points, spin-polarised): 66 s on 16 vCPUs (Intel Xeon)."]}}